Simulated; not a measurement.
{"formula": "Sr3As4", "space_group": "Fdd2", "property": "point defect", "of": {"defect": "Ge on As's site", "site": ["As", "16b", 0.0859, 0.4978, 0.001]}, "method": {"name": "HSE06 supercell at one k-point, with the atoms held where r²SCAN+rVV10 left them after a search in PBEsol, and corrected for its size", "program": "VASP 6.6.1, with our DFT code for the band gap and the permittivities, and pydefect 0.10.1 for the correction", "known_error": "Only two deep acceptors' levels were checked, which were 0.06 and 0.13 eV deeper than measured; it binds localised holes less deeply than our study in r²SCAN, by up to 2 eV in the widest gaps."}, "notes": ["Charges from +1 to −1 were calculated, in a supercell of 56 atoms whose images lie 12.0 Å apart. There, at one mean-value k-point, away from Γ, VASP relaxed twelve defect structures with PBEsol, and then, with r²SCAN+rVV10, the best at each charge that the defect held. A relaxation stops, often at its first step in the second functional, once it is predicted to gain under 4 meV more in the first or 8 meV in the second, and that gain is counted. One that runs out of steps may have up to 50 meV left. The size correction (after Kumagai and Oba) uses a static permittivity of 13.5 to 18.7 by axis. Of two sites it is on the one that is lowest at a charge of −1, by 0.64 eV in PBEsol. Its other charges were started only there, and on another site its levels may differ.", "Only the nearest neighbours are listed, so longer bonds may be left out."], "caution": "The crystal's structure or ground state is in some doubt; see the notes after the results.", "values": {"host_band_gap_eV": 1.14, "stable_charges": [1, 0, -1], "transition_levels": [{"charges": "+1/0", "above_valence_band_eV": 0.15, "below_conduction_band_eV": 1.0}, {"charges": "0/-1", "above_valence_band_eV": 0.59, "below_conduction_band_eV": 0.55}]}, "structure": {"cell": {"a": 14.845, "b": 17.854, "c": 5.975}, "sites": [["Sr", "8a", 0, 0, 0], ["Sr", "16b", 0.002, 0.1672, 0.4745], ["As", "16b", 0.0859, 0.3299, 0.4811], ["As", "16b", 0.0859, 0.4978, 0.001]], "relaxed_in": "r²SCAN+rVV10", "starting_structure": "a measured one from the Crystallography Open Database"}, "ground_state": {"method": "r²SCAN+rVV10", "program": "our DFT code", "energy_above_hull_meV_per_atom": 0, "magnetic_order": "none"}, "notes_on_the_results": {"notes": ["VASP then ran HSE06 on four of the defect's structures and on the perfect cell, with the atoms held. Those are the states that were stable in r²SCAN or might become so, and the hybrid hasn't tested any other charge. The valence-band top is the perfect cell's highest level, moved by r²SCAN's step from its k-point to the true top, and the gap of 1.1 eV is HSE06's by our DFT code.", "As the Fermi level rises through the gap, the defect's charge goes from +1 to 0, then −1. (+1/0) lies 0.15 eV above the valence-band top and 1.00 eV below the conduction-band bottom. (0/−1) lies 0.59 eV above the valence-band top and 0.55 eV below the conduction-band bottom.", "Counting from the valence-band top, the study from r²SCAN+rVV10's energies, in the same gap, has (+1/0) unsettled at 0.11 eV; (0/−1) at 0.61 eV. That study's energy at a charge of 0 isn't plain r²SCAN's, whose self-interaction tends to spread a carrier. The trapped hole's energy is taken from its orbital, as calculated in the same structure without that carrier.", "At a charge of −1, it has 2 As at 2.54 Å, where As had 2 As at 2.47 to 2.55 Å. At a charge of 0, with one unpaired electron and 47% of the atoms' spin on one Ge, it has 2 As at 2.43 to 2.57 Å, where As had 2 As at 2.47 to 2.55 Å. At a charge of +1, it has 2 As at 2.39 to 2.47 Å, where As had 2 As at 2.47 to 2.55 Å, and lies 0.3 Å off the site.", "With self-interaction taken out, the study in r²SCAN traps a hole 0.61 eV from the valence-band top, at a charge of 0. Methods can differ by half an eV or more on such a carrier, even on one structure.", "The remaining notes are on the crystal's structure and ground state.", "At its size, the gap in r²SCAN+rVV10 is typically 20 to 40% too narrow, by our tests, and can be under half the real one."]}, "run_times": {"this_property": ["Our DFT code, r²SCAN single point, 2 runs (14 atoms): 14 s (24 k-points) and 41 s (160 k-points) on 4 vCPUs (AMD EPYC).", "Our DFT code, r²SCAN single point with band energies (14 atoms, 81 k-points, bands at 89 k-points): 86 s on 16 vCPUs (Intel Xeon).", "Our DFT code, r²SCAN single point with band energies, 2 runs (14 atoms): 36 s (75 k-points, bands at 4 k-points) and 38 s (81 k-points, bands at 18 k-points) on 4 vCPUs (AMD EPYC).", "Our DFT code, HSE06 single point with band energies (14 atoms, 45 k-points, bands at 3 k-points): 6.7 min on 16 vCPUs (Intel Xeon).", "Our DFT code, r²SCAN DFPT Γ-point phonons, permittivity and Born charges with their ground state (14 atoms, 81 k-points, further k-points of its own for the field's response): 3.0 min on 16 vCPUs (AMD EPYC).", "pydefect, finite-size charge corrections, 32 runs: 1 to 3 s each on 4 vCPUs, summing to 70 s.", "Its runs, timed or not, include those on the perfect crystal, and the semilocal search for the defect's structures."]}}